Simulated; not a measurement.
{"title": "A matched pair for the selective deposition of HfO₂: Hf(NMe₂)₄, with APTES as the inhibitor, on W(110) and on Si₃N₄", "precursor": "Hf(NMe₂)₄ [tetrakis(dimethylamido)hafnium]", "inhibitor": "APTES [(3-aminopropyl)triethoxysilane]", "series": ["Selective deposition: Hf(NMe₂)₄ [tetrakis(dimethylamido)hafnium], after each inhibitor, on two surfaces. The first is bare W(110), and the second is amorphous Si₃N₄ with 4.3 NH₂ and 4.3 NH per nm²"], "method": "Plane-wave PAW DFT, on periodic slabs. Learned potentials quenched any glass and proposed the poses and paths, and r²SCAN+rVV10 refined the lowest, so it gives the structures, bond lengths and charges. The other functionals' energies are single points on those structures, with hybrids only where the slab has a gap. A lower pose or path may exist, and only a few sorts of first reaction were searched. On a layer those were up to three sorts at what is left of the surface, and one attack on the inhibitor.", "known_errors": "Such calculations failed our test of whether they predict a measured selectivity. A kinetic rule, which we fixed beforehand, turned their energies into a call of growth on one surface, on the other, or with no selectivity. It was right for 22 of 50 published cases (44%), where always saying “no selectivity” is right for 25. Of the 25 selective cases it got 6 and had 3 backwards, and it called 9 of the other 25 selective. Where all the functionals agreed it was right for 19 of 38. On 24 further cases it got 11, as does that same guess. This tests the slabs, the energies and that rule together, and says nothing of any one energy's accuracy. The simpler comparisons of rates that are given here weren't tested themselves, and neither they nor the methods' agreement should be read as a forecast of whether or where a film grows. Each surface is one small, ideal patch, which is taken to stay as it is. A rate is that of the most reactive site that was found, however scarce, so a face with few such sites can seem as reactive as one with many. Steps, grain boundaries, dirt, later reactions, the precursor's decomposition in the gas and the growth of nuclei are left out, so a ratio of first steps' rates isn't a film's selectivity. This method's transition states missed our check against measurements: r²SCAN+rVV10 put 18 of 19, mostly of small molecules on silicon and metals, lower against the gas than experiments do, and was off by 0.38 eV on average (76% of their mean size, or 3.7 decades in a rate at 250 °C), and rev-vdW-DF2 by 0.30 eV (59%). A second check judged r²SCAN+rVV10's mean errors by pass marks that we fixed beforehand. Its measurements are mostly of small molecules, and its desorptions mostly of weakly bound ones, near 200 K. The 55 free-energy barriers to desorption from metals were 22% off, mostly too high, which passes, but is no better than guessing one value for all (rev-vdW-DF2 was 30% off, mostly too low, and misses). Without Au and Ag r²SCAN+rVV10's error is 32%, which would miss. The 31 on bare oxides and graphite were 18% off, which passes (rev-vdW-DF2 was 29% off, and misses). The 20 prefactors of desorption were 1.5 decades off, mostly too high, which only just passes, but is no better than guessing one value for all. The 16 free-energy barriers to a first reaction on metals were 26% off, mostly too low, which misses (rev-vdW-DF2 was 26% off, mostly too low, and misses). The 14 free-energy barriers to a layer's decomposition on metals were 51% off, mostly too high, which misses, and is no better than guessing one value for all (rev-vdW-DF2 was 50% off, and misses). The worst was four times too high, in a perfect layer that left its fragments no free site, and 3 more layers gave no value. The 10 chances that a precursor reacts at a collision were 4.2 decades off, too high in 8, which misses, and is no better than guessing one value for all (rev-vdW-DF2 was 4.0 decades off, too high in 8, and misses). About half of those references are our estimates from the dose that saturates a face, whereas the calculation is for its best site. The 12 chances that H₂ or CH₄ reacts at a collision with a metal were 1.6 decades off, too high in 12, which passes (rev-vdW-DF2 was 1.0 decades off, too high in 10, and passes). The 43 full layers' densities were 27% off, which misses. On metals the outcome was right for 42 of 43 molecules that react on heating, and 18 of 27 that leave whole, which misses. Another 5 of its slowest cases hadn't ended. No rate was checked for a precursor of Mo, Ru or Hf, on a native oxide, or for any precursor on a layer. The Si₃N₄ slab isn't in its lowest form. The values here count from the slab as it was prepared, unless they say otherwise.", "definitions": "Energies are electronic ones, in eV, with no zero-point term. A binding energy, a top and a reaction energy count from the surface and the molecule apart, and are negative where they lie lower. A reaction's top is its highest saddle, or what stands in for one, and its products may lie higher still. Its barrier is that top above the whole molecule's bound state, as it's given. No barrier was searched between that state and the gas or a path's start, so the desorption barrier is taken as the binding's size. A reaction's values are those of the site where its path was followed, and its product may lie lower at another. A table of the fastest reaction's rates takes each method's own fastest at each temperature. But on a layer each reaction's way in from the gas was followed too, and gives the top where it's the harder step. A layer's loss counts from the intact layer, with any co-reactant apart. It's that of one of the better-held molecules, so a weaker one may go sooner, and the last ones later. A method that has no value for it is given r²SCAN+rVV10's in the fates. Those and the uptakes are a freshly dosed layer's, before any co-reactant. A star marks what is bound to the surface, and ·H a molecule or ligand that has taken up a hydrogen.", "rates": {"about": "Rates are by transition-state theory, from each named method's energies on r²SCAN+rVV10's structures, with a value for each temperature. The spread is the range of the methods' logarithms. rev-vdW-DF2 and optB88-vdW are close kin, so their agreement shows little. Gases are ideal, with their translation, rigid rotation, symmetry number and spin. Calculated vibrations are r²SCAN+rVV10's harmonic ones, of the whole molecule and of the surface's light atoms that it engages. A small imaginary one counts as real, and any under 50 cm⁻¹ is raised to that. Estimated vibrations come from a rule of ours, which turns a gas's rigid motions into soft vibrations and is fitted to calculated ones, so their prefactors are only typical ones. On 919 calculated states, most of them outside that fit, it misses the free energy's thermal part by 12% on average (about 13-fold in a rate at 280 °C), and by far more with bulky ligands, so it's shifted to match a like calculated state where there is one. For a bulky precursor that is bonded or reacting on an insulator's layer, that shift instead comes from fits of ours to how tightly its structure is held, made on about 4,000 calculated states. With each face left out in turn, they miss those states' thermal part by 5% on average (about threefold in a rate at 250 °C). They're less sure in the most crowded states, and at a top that is no saddle. On a conductor's layer the same fits are used, and are less sure, since they were made on insulators. They're corrected there by half of their mean miss on the clean face, for that precursor or else for others. Every site is taken to cover 0.2 nm², to match the calculated one, to ignore its neighbours and to trap each molecule that strikes it while it's empty. Desorption follows from that by detailed balance. “At once” marks a constant over kT/h, about 10¹³ s⁻¹, where this theory fails and no spread is given. A reaction's rate is how fast an unreacted site is converted for good, if that were its only reaction. A product can fall back until its by-product leaves, or until a further step uses it up, which is assumed to take a second. Only the time that a site spends unreacted is counted, so a rate can exceed that step's. A layer's group that leaves as a molecule counts as lost only once it's in the gas. An H atom that splits off an arriving molecule on a metal is assumed not to return. The rate includes the wait for a molecule, so it can't exceed the collisions, and methods that all reach that limit may still differ on the barrier. Tunnelling, other conformers and a weakly bound molecule's free gliding are left out, so the spread isn't the whole error. These are single steps on an ideal face, and not rates of growth.", "celsius": [150, 250, 350], "pressures_Pa": {"precursor": 10, "inhibitor": 100}}, "surfaces": {"W(110)": {"is": "bare W(110)", "work_function_eV": {"r²SCAN+rVV10": 4.99}}, "Si₃N₄": {"is": "amorphous Si₃N₄ with 4.3 NH₂ and 4.3 NH per nm²", "note": "This is one patch of 1.2 nm² of one glass, whose sites differ from each other and from other patches'. Its top has tetrahedra that share an edge, which may be unusually reactive.", "slab's_band_edges_from_the_vacuum_eV": {"r²SCAN+rVV10": {"highest_filled": -4.53, "lowest_empty": -0.76}, "HSE06-D3(BJ)": {"highest_filled": -5.15, "lowest_empty": -0.75}}}}, "precursor_on_the_clean_surfaces": {"W(110)": {"cell": "1.13 nm², 64 atoms before the gas, 3×3 k-points and 510 eV", "whole_molecule": {"held_by": "3 bonds between its Hf and the face's W and 3 bonds between its N and the face's W", "shortest_distances_Å": {"its Hf to the face's W": 2.97, "its N to the face's W": 2.3}, "its_most_stretched_bond": "Hf–N, by 7%", "bader_charge_of_the_bound_molecule_e": -0.37, "binding_energy_eV": {"r²SCAN+rVV10": -4.02, "rev-vdW-DF2": -3.41, "optB88-vdW": -3.36, "spread": "0.66 eV (16%)"}, "vibrations": "calculated", "desorption": {"log10_prefactor_per_second_at_250_C": 23.8, "log10_rate_constant_per_second": {"r²SCAN+rVV10": [-23.7, -14.6, -8.5], "rev-vdW-DF2": [-16.6, -8.8, -3.6], "optB88-vdW": [-15.9, -8.3, -3.2], "spread": [7.8, 6.3, 5.3]}}}, "fastest_reaction_by_r²SCAN+rVV10_at_250_C": {"equation": "Hf(NMe₂)₄ → C₈H₂₃HfN₄* + H*, by C–H scission", "sort": "scission of one of its C–H bonds", "lengths_at_its_top_Å": {"C–H, parting": 1.48}, "bader_charge_of_the_gas's_atoms_at_its_end_e": -1.24, "barrier_eV": {"r²SCAN+rVV10": 0.4, "rev-vdW-DF2": 0.37, "optB88-vdW": 0.44, "spread": "0.07 eV (18%)"}, "top_eV": {"r²SCAN+rVV10": -3.62, "rev-vdW-DF2": -3.04, "optB88-vdW": -2.92, "spread": "0.70 eV (19%)"}, "reaction_energy_eV": {"r²SCAN+rVV10": -4.89, "rev-vdW-DF2": -4.13, "optB88-vdW": -3.96, "spread": "0.93 eV (19%)"}, "vibrations": "calculated", "log10_prefactor_per_second_at_250_C": 13.2}, "log10_rate_of_the_fastest_reaction_per_site_per_second": {"r²SCAN+rVV10": [4.1, 4.1, 4.0], "rev-vdW-DF2": [4.1, 4.1, 4.0], "optB88-vdW": [4.1, 4.1, 4.0], "spread": [0.0, 0.0, 0.0]}, "other_reactions": [{"equation": "Hf(NMe₂)₄ → Hf(NMe₂)₃* + NMe₂*", "doubts": ["Some of these results are doubtful; see the notes after them."], "r²SCAN+rVV10": {"top_eV": -3.58, "reaction_energy_eV": -4.24}, "notes_on_the_results": {"doubts": ["At 250 °C its product mostly falls back.", "One of its bonds parts where no saddle was located, so its saddle is that of another stage."]}}]}, "Si₃N₄": {"cell": "1.16 nm², 105 atoms before the gas, 1×1 k-points and 510 eV", "doubts": ["Some of these results are doubtful; see the notes after them."], "whole_molecule": {"held_by": "1 bond between its N and the face's Si and 2 bonds between its Hf and the face's N", "shortest_distances_Å": {"its N to the face's Si": 1.94, "its Hf to the face's N": 2.43}, "its_most_stretched_bond": "Hf–N, by 20%", "bader_charge_of_the_bound_molecule_e": -0.08, "binding_energy_eV": {"r²SCAN+rVV10": -1.25, "rev-vdW-DF2": -0.98, "optB88-vdW": -1.29, "HSE06-D3(BJ)": -1.34, "ωB97M-V": -1.46, "spread": "0.48 eV (38%)"}, "vibrations": "calculated", "desorption": {"log10_prefactor_per_second_at_250_C": 23.6, "log10_rate_constant_per_second": {"r²SCAN+rVV10": [10.5, 13.0, "at once"], "rev-vdW-DF2": ["at once", "at once", "at once"], "optB88-vdW": [9.9, 12.6, "at once"], "HSE06-D3(BJ)": [9.3, 12.1, "at once"], "ωB97M-V": [7.9, 10.9, 13.0]}}}, "fastest_reaction_by_r²SCAN+rVV10_at_250_C": {"equation": "N–H* + Hf(NMe₂)₄ → N–Hf(NMe₂)₃* + HNMe₂", "doubts": ["Some of these results are doubtful; see the notes after them."], "sort": "exchange of its NMe₂ with the face's N–H", "lengths_at_its_top_Å": {"N–H, parting": 1.32, "H–N, forming": 1.27, "Hf–N, forming": 2.56}, "barrier_eV": {"r²SCAN+rVV10": 0.34, "rev-vdW-DF2": 0.35, "optB88-vdW": 0.35, "HSE06-D3(BJ)": 0.41, "ωB97M-V": 0.47, "spread": "0.13 eV (38%)"}, "top_eV": {"r²SCAN+rVV10": -0.91, "rev-vdW-DF2": -0.63, "optB88-vdW": -0.94, "HSE06-D3(BJ)": -0.93, "ωB97M-V": -0.99, "spread": "0.36 eV (40%)"}, "reaction_energy_with_the_by_product_in_the_gas_eV": {"r²SCAN+rVV10": -0.33, "rev-vdW-DF2": -0.21, "optB88-vdW": -0.4, "HSE06-D3(BJ)": -0.52, "ωB97M-V": -0.39, "spread": "0.31 eV (94%)"}, "the_same_with_the_product_settled_to_a_lower_form_which_the_rates_do_not_use_eV": {"r²SCAN+rVV10": -1.11, "rev-vdW-DF2": -0.92, "optB88-vdW": -1.14, "HSE06-D3(BJ)": -1.28, "ωB97M-V": -1.27, "spread": "0.36 eV (32%)"}, "desorption_barrier_of_the_by_product_eV": {"r²SCAN+rVV10": 0.65, "rev-vdW-DF2": 0.51, "optB88-vdW": 0.64, "HSE06-D3(BJ)": 0.53, "ωB97M-V": 0.73, "spread": "0.22 eV (34%)"}, "vibrations": "calculated", "log10_prefactor_per_second_at_250_C": 13.1, "notes_on_the_results": {"doubts": ["A neighbouring proton served, and at the path's end its group hasn't got the reacting group's own in return.", "On its path the molecule comes near its periodic image, so the values include that contact."]}}, "log10_rate_of_the_fastest_reaction_per_site_per_second": {"r²SCAN+rVV10": [3.3, 1.8, 0.5], "rev-vdW-DF2": [0.6, -0.8, -1.7], "optB88-vdW": [3.8, 2.1, 0.8], "HSE06-D3(BJ)": [3.8, 2.1, 0.7], "ωB97M-V": [3.9, 2.6, 1.1], "spread": [3.3, 3.4, 2.8]}, "other_reactions": [{"equation": "Hf(NMe₂)₄ → HfC₈H₂₄N₄*, with new covalent bonds, with further changes of bonds", "doubts": ["Some of these results are doubtful; see the notes after them."], "r²SCAN+rVV10": {"top_eV": 0.07, "reaction_energy_eV": -2.14}, "notes_on_the_results": {"doubts": ["Bonds other than its own changed too, and the energies include that.", "Its reaction energy is that of a lower form of the product, to which no way was calculated."]}}], "notes_on_the_results": {"doubts": ["The bound molecule has a bond far longer than in the gas (Hf–N, by 20%), so it's only loosely called whole."]}}}, "inhibitor_on_the_clean_surfaces": {"W(110)": {"cell": "1.13 nm², 64 atoms before the gas, 3×3 k-points and 540 eV", "doubts": ["Some of these results are doubtful; see the notes after them."], "whole_molecule": {"held_by": "1 bond between its N and the face's W and 2 bonds between its O and the face's W", "shortest_distances_Å": {"its N to the face's W": 2.3, "its O to the face's W": 2.31}, "bader_charge_of_the_bound_molecule_e": -0.19, "binding_energy_eV": {"r²SCAN+rVV10": -2.89, "rev-vdW-DF2": -2.46, "optB88-vdW": -2.54, "spread": "0.43 eV (15%)"}, "vibrations": "calculated", "desorption": {"log10_prefactor_per_second_at_250_C": 21.2, "log10_rate_constant_per_second": {"r²SCAN+rVV10": [-12.9, -6.3, -1.9], "rev-vdW-DF2": [-7.8, -2.2, 1.5], "optB88-vdW": [-8.7, -3.0, 0.9], "spread": [5.1, 4.1, 3.4]}}}, "fastest_reaction_by_r²SCAN+rVV10_at_250_C": {"equation": "APTES → Si(OEt)₂(C₃H₈N)* + OEt*", "doubts": ["Some of these results are doubtful; see the notes after them."], "sort": "scission of its Si–OEt bond", "lengths_at_its_top_Å": {"Si–O, parting": 2.18}, "bader_charge_of_the_gas's_atoms_at_its_end_e": -1.11, "barrier_eV": "Its top lies below the bound state that is given.", "top_eV": {"r²SCAN+rVV10": -2.99, "rev-vdW-DF2": -2.6, "optB88-vdW": -2.57, "spread": "0.42 eV (14%)"}, "vibrations": "calculated", "notes_on_the_results": {"doubts": ["Its reaction energy is that of a lower form of the product, to which no way was calculated."]}}, "log10_rate_of_the_fastest_reaction_per_site_per_second": {"r²SCAN+rVV10": [5.2, 5.2, 5.2], "rev-vdW-DF2": [5.2, 5.2, 5.2], "optB88-vdW": [5.2, 5.2, 5.2], "spread": [0.0, 0.0, 0.0]}, "other_reactions": [{"equation": "APTES → C₉H₂₂NO₃Si* + H*, by C–H scission", "doubts": ["Some of these results are doubtful; see the notes after them."], "r²SCAN+rVV10": {"top_eV": -2.54}, "notes_on_the_results": {"doubts": ["Its reaction energy is that of a lower form of the product, to which no way was calculated."]}}], "notes_on_the_results": {"doubts": ["One of its paths starts from a minimum at about -3.2 eV in r²SCAN+rVV10, which lies below the bound molecule but wasn't counted as whole. A molecule that settles there is held more firmly, and may face higher barriers, than is given."]}}, "Si₃N₄": {"cell": "1.16 nm², 105 atoms before the gas, 1×1 k-points and 540 eV", "doubts": ["Some of these results are doubtful; see the notes after them."], "whole_molecule": {"held_by": "1 bond between its N and the face's Si, 1 hydrogen bond between its H and the face's N and 2 hydrogen bonds between its O and the face's H", "shortest_distances_Å": {"its N to the face's Si": 2.04, "its H to the face's N": 1.91, "its O to the face's H": 2.04}, "bader_charge_of_the_bound_molecule_e": -0.02, "binding_energy_eV": {"r²SCAN+rVV10": -1.37, "rev-vdW-DF2": -1.25, "optB88-vdW": -1.55, "HSE06-D3(BJ)": -1.45, "ωB97M-V": -1.42, "spread": "0.30 eV (22%)"}, "vibrations": "calculated", "desorption": {"log10_prefactor_per_second_at_250_C": 20.7, "log10_rate_constant_per_second": {"r²SCAN+rVV10": [5.8, 8.7, 10.6], "rev-vdW-DF2": [7.2, 9.8, 11.5], "optB88-vdW": [3.6, 6.9, 9.1], "HSE06-D3(BJ)": [4.8, 7.9, 9.9], "ωB97M-V": [5.2, 8.1, 10.1], "spread": [3.6, 2.9, 2.4]}}}, "fastest_reaction_by_r²SCAN+rVV10_at_250_C": {"equation": "APTES → SiC₉H₂₃NO₃*, with new covalent bonds, with further changes of bonds", "doubts": ["Some of these results are doubtful; see the notes after them."], "sort": "a reaction in which the face's N–Si bond parts", "lengths_at_its_top_Å": {"N–Si, parting": 2.45, "N–Si, forming": 2.3}, "bader_charge_of_the_gas's_atoms_at_its_end_e": 0.0, "barrier_eV": {"r²SCAN+rVV10": 1.49, "rev-vdW-DF2": 1.47, "optB88-vdW": 1.53, "HSE06-D3(BJ)": 1.54, "ωB97M-V": 1.52, "spread": "0.07 eV (5%)"}, "top_eV": {"r²SCAN+rVV10": 0.12, "rev-vdW-DF2": 0.22, "optB88-vdW": -0.02, "HSE06-D3(BJ)": 0.09, "ωB97M-V": 0.09, "spread": "0.24 eV (200%)"}, "vibrations": "calculated", "log10_prefactor_per_second_at_250_C": 14.5, "notes_on_the_results": {"doubts": ["Bonds other than its own changed too, and the energies include that.", "Its reaction energy is that of a lower form of the product, to which no way was calculated."]}}, "log10_rate_of_the_fastest_reaction_per_site_per_second": {"r²SCAN+rVV10": [-2.1, -3.4, -3.2], "rev-vdW-DF2": [-3.1, -4.4, -4.2], "optB88-vdW": [-1.0, -2.0, -2.2], "HSE06-D3(BJ)": [-1.7, -3.1, -3.3], "ωB97M-V": [-2.9, -3.1, -3.2], "spread": [2.1, 2.4, 2.0]}, "other_reactions": [{"equation": "APTES → C₉H₂₂NO₃Si* + H*, by N–H scission, opening one of the face's Si–N bonds", "doubts": ["Some of these results are doubtful; see the notes after them."], "r²SCAN+rVV10": {"top_eV": 0.05}, "notes_on_the_results": {"doubts": ["At 250 °C its product mostly falls back.", "On its path the molecule comes near its periodic image, so the values include that contact.", "Its reaction energy is that of a lower form of the product, to which no way was calculated."]}}, {"equation": "N–H* + APTES → N–Si(OEt)₂(C₃H₈N)* + EtOH", "doubts": ["Some of these results are doubtful; see the notes after them."], "r²SCAN+rVV10": {"top_eV": 0.21, "reaction_energy_with_the_by_product_in_the_gas_eV": 0.1, "the_same_with_the_product_settled_to_a_lower_form_which_the_rates_do_not_use_eV": -0.16}, "notes_on_the_results": {"doubts": ["Its saddle is DFT's version of a proposed path's top, and wasn't joined to the reactants and the product, so a higher one may lie on the way."]}}, {"equation": "NH₂* + APTES → C₉H₂₂NO₃Si* + NH₃", "doubts": ["Some of these results are doubtful; see the notes after them."], "r²SCAN+rVV10": {"top_eV": 0.42, "reaction_energy_with_the_by_product_in_the_gas_eV": -0.78}, "notes_on_the_results": {"doubts": ["On its path the molecule comes near its periodic image, so the values include that contact."]}}], "notes_on_the_results": {"doubts": ["The bound molecule comes within 2.4 Å of its periodic image, so its energy includes that contact."]}}}, "inhibitor_layers": {"W(110)": {"form": "a layer of SiC₇H₁₈NO₂ and C₂H₅O from APTES, held by Si–W, O–W and N–W bonds (APTES → SiC₇H₁₈NO₂* + C₂H₅O*)", "molecules_in_the_cell": 2, "molecules_per_nm2": 1.3, "height_Å": 5.8, "bonds_to_the_face_of_its_largest_fragment": {"N–W": {"for_each_molecule": 1.0, "mean_Å": 2.3}, "Si–W": {"for_each_molecule": 1.5, "mean_Å": 2.6}, "O–W": {"for_each_molecule": 1.5, "mean_Å": 2.32}, "C–W": {"for_each_molecule": 0.5, "mean_Å": 2.62}}, "share_of_the_face_hidden_from_above": 0.91, "widest_opening_from_above_Å": 1.2, "widest_opening_with_one_missing_Å": 5.9, "energy_of_adding_the_first_eV": {"r²SCAN+rVV10": -4.26, "rev-vdW-DF2": -3.84, "optB88-vdW": -3.89, "spread": "0.42 eV (10%)"}, "loss_by_heat": {"equation": "C₇H₁₈NO₂Si* → C₃H₈N* + C₄H₁₀O₂Si*", "doubts": ["Some of these results are doubtful; see the notes after them."], "top_eV": {"r²SCAN+rVV10": 1.02, "rev-vdW-DF2": 0.96, "optB88-vdW": 1.03, "spread": "0.07 eV (7%)"}, "vibrations": "calculated and estimated", "log10_rate_of_crossing_its_top_per_molecule_per_second": {"r²SCAN+rVV10": [1.2, 3.5, 5.0], "rev-vdW-DF2": [1.8, 4.0, 5.5], "optB88-vdW": [1.0, 3.3, 4.9], "spread": [0.8, 0.7, 0.6]}, "notes_on_the_results": {"doubts": ["By r²SCAN+rVV10 at 250 °C its product mostly falls back, so its rate of crossing is an upper limit on its decomposing by this path.", "In C₇H₁₈NO₂Si* → C₃H₈N* + C₄H₁₀O₂Si* nothing was followed to the gas. Its products lie where the path ended, which may be far above their lowest places. So the molecule may decompose nearly as fast as it crosses that top.", "Its molecules also rest on the face by a fully bonded N, O or S. Scissions at that atom weren't searched, so the layer may go far sooner than this."]}}}, "Si₃N₄": {"form": "a layer of SiC₉H₂₂NO₃ and H from APTES, held by N–Si bonds, in which each molecule has opened one of the face's own bonds (APTES → SiC₉H₂₂NO₃* + H*)", "doubts": ["Some of these results are doubtful; see the notes after them."], "molecules_in_the_cell": 2, "molecules_per_nm2": 1.7, "height_Å": 8.4, "bonds_to_the_face": {"N–Si": {"for_each_molecule": 1.0, "mean_Å": 1.72}}, "share_of_the_face_hidden_from_above": 0.8, "widest_opening_from_above_Å": 3.4, "widest_opening_with_one_missing_Å": 6.3, "face's_protons_left_in_the_cell": {"N–H": 17}, "energy_of_adding_the_first_eV": {"r²SCAN+rVV10": -1.66, "rev-vdW-DF2": -1.39, "optB88-vdW": -1.68, "HSE06-D3(BJ)": -1.72, "ωB97M-V": -1.71, "spread": "0.33 eV (20%)"}, "loss_by_heat": {"equation": "C₉H₂₂NO₃Si* → C₉H₂₀O₃Si + NH₂*", "doubts": ["Some of these results are doubtful; see the notes after them."], "top_eV": {"r²SCAN+rVV10": 2.88, "rev-vdW-DF2": 2.73, "optB88-vdW": 2.79, "HSE06-D3(BJ)": 2.88, "ωB97M-V": 3.01, "spread": "0.28 eV (10%)"}, "reaction_energy_with_the_by_product_in_the_gas_eV": {"r²SCAN+rVV10": 1.59, "rev-vdW-DF2": 1.47, "optB88-vdW": 1.93, "HSE06-D3(BJ)": 1.73, "ωB97M-V": 1.78, "spread": "0.46 eV (29%)"}, "vibrations": "calculated", "log10_rate_per_molecule_per_second": {"r²SCAN+rVV10": [-20.1, -13.9, -9.6], "rev-vdW-DF2": [-18.4, -12.5, -8.4], "optB88-vdW": [-19.0, -13.0, -8.9], "HSE06-D3(BJ)": [-20.1, -13.9, -9.7], "ωB97M-V": [-21.6, -15.1, -10.7], "spread": [3.2, 2.6, 2.3]}, "notes_on_the_results": {"doubts": ["On its path the molecule comes near its periodic image, so the values include that contact."]}}, "notes_on_the_results": {"doubts": ["By r²SCAN+rVV10 this form wouldn't be taken up in 100 s at 100 Pa and then stay for a second, between 100 and 300 °C, so the layer may not form.", "Its first molecule's energy is -1.66 eV in r²SCAN+rVV10, where the separate calculation of its reactions on the clean face gave -1.22, at another site or in another pose or cell."]}}}, "precursor_on_a_full_layer": {"W(110)": {"note": "These take the layer as given, though r²SCAN+rVV10 doesn't show it to stay at 150 or 250 or 350 °C.", "cell": "1.48 nm², with 158 atoms in the slab and its layer, 2×2 k-points and a cutoff of 540 eV", "whole_molecule": {"held_by": "no bond or hydrogen bond, going by distances", "shortest_distances_Å": {"its H to an inhibitor's H": 2.2}, "height_of_its_Hf_above_the_undisturbed_layer's_highest_heavy_atom_Å": 2.2, "bader_charge_of_the_bound_molecule_e": 0.01, "binding_energy_eV": {"r²SCAN+rVV10": -0.71, "rev-vdW-DF2": -0.62, "optB88-vdW": -0.91, "spread": "0.29 eV (41%)"}, "vibrations": "estimated", "desorption": {"log10_rate_constant_per_second": {"r²SCAN+rVV10": [11.9, "at once", "at once"], "rev-vdW-DF2": ["at once", "at once", "at once"], "optB88-vdW": [9.6, 11.4, 12.6]}}}, "fastest_reaction_by_r²SCAN+rVV10_at_250_C": {"equation": "[C₇H₁₇NO₂Si]H* + Hf(NMe₂)₄ → [C₇H₁₇NO₂Si]Hf(NMe₂)₃* + HNMe₂, where the inhibitor's group is in square brackets", "sort": "an attack at the inhibitor's own N–H", "lengths_at_its_top_Å": {"N–H, parting": 1.3, "H–N, forming": 1.32, "Hf–N, forming": 2.26}, "barrier_eV": {"r²SCAN+rVV10": 0.87, "rev-vdW-DF2": 0.89, "optB88-vdW": 0.85, "spread": "0.04 eV (5%)"}, "reaction_energy_with_the_by_product_in_the_gas_eV": {"r²SCAN+rVV10": 0.26, "rev-vdW-DF2": 0.27, "optB88-vdW": 0.02, "spread": "0.25 eV (96%)"}, "desorption_barrier_of_the_by_product_eV": {"r²SCAN+rVV10": 0.68, "rev-vdW-DF2": 0.56, "optB88-vdW": 0.7, "spread": "0.14 eV (21%)"}, "vibrations": "estimated", "log10_prefactor_per_second_at_250_C": 10.9, "notes_on_the_results": {"doubts": ["The search met a form of the layer that lies 0.22 eV below the one that it was given, and its energies count from that."]}}, "log10_rate_of_the_fastest_reaction_per_site_per_second": {"r²SCAN+rVV10": [-5.1, -5.0, -4.8], "rev-vdW-DF2": [-6.5, -6.1, -5.8], "optB88-vdW": [-2.5, -2.9, -3.1], "spread": [4.0, 3.2, 2.7]}, "other_reactions": [{"equation": "Hf(NMe₂)₄ → C₈H₂₃HfN₄* + H*, by C–H scission", "doubts": ["Some of these results are doubtful; see the notes after them."], "r²SCAN+rVV10": {"reaction_energy_eV": 0.14}, "notes_on_the_results": {"doubts": ["Its product has a HfC₈H₂₃N₄ with no bond to the face or the layer. Whether that would stay wasn't calculated.", "The search met a form of the layer that lies 0.22 eV below the one that it was given, and its energies count from that."]}}, {"equation": "Hf(NMe₂)₄ → Hf(NMe₂)₃* + NMe₂*", "doubts": ["Some of these results are doubtful; see the notes after them."], "r²SCAN+rVV10": {"reaction_energy_eV": 0.7}, "notes_on_the_results": {"doubts": ["Its saddle wasn't followed down to the reactants and the products.", "Its product has a HfC₆H₁₈N₃ with no bond to the face or the layer. Whether that would stay wasn't calculated.", "The search met a form of the layer that lies 0.22 eV below the one that it was given, and its energies count from that."]}}], "notes_on_the_results": {"doubts": ["The search met a form of the layer that lies 0.22 eV below the one that it was given, and its energies count from that."]}}, "Si₃N₄": {"note": "These take the layer as given, though r²SCAN+rVV10 doesn't show it to stay at 150 or 250 or 350 °C.", "cell": "1.16 nm², with 179 atoms in the slab and its layer, 1×1 k-points and a cutoff of 540 eV", "not_searched": ["The clean face's reaction Hf(NMe₂)₄ → HfC₈H₂₄N₄*, with new covalent bonds, with further changes of bonds wasn't searched here."], "whole_molecule": {"held_by": "bonding of its Hf to an inhibitor's O", "shortest_distances_Å": {"its Hf to an inhibitor's O": 2.46}, "height_of_its_Hf_above_the_undisturbed_layer's_highest_heavy_atom_Å": -1.0, "bader_charge_of_the_bound_molecule_e": 0.02, "binding_energy_eV": {"r²SCAN+rVV10": -0.95, "rev-vdW-DF2": -0.79, "optB88-vdW": -1.28, "HSE06-D3(BJ)": -0.85, "ωB97M-V": -1.08, "spread": "0.49 eV (52%)"}, "vibrations": "estimated", "desorption": {"log10_rate_constant_per_second": {"r²SCAN+rVV10": [11.4, "at once", "at once"], "rev-vdW-DF2": ["at once", "at once", "at once"], "optB88-vdW": [7.5, 10.3, 12.1], "HSE06-D3(BJ)": [12.6, "at once", "at once"], "ωB97M-V": [9.9, 12.2, "at once"]}}}, "fastest_reaction_by_r²SCAN+rVV10_at_250_C": {"equation": "[C₉H₂₁NO₃Si]H* + Hf(NMe₂)₄ → [C₉H₂₁NO₃Si]Hf(NMe₂)₃* + HNMe₂, where the inhibitor's group is in square brackets", "doubts": ["Some of these results are doubtful; see the notes after them."], "sort": "an attack at the inhibitor's own N–H", "lengths_at_its_top_Å": {"N–H, parting": 1.26, "H–N, forming": 1.36, "Hf–N, forming": 2.44}, "barrier_eV": {"r²SCAN+rVV10": 0.7, "rev-vdW-DF2": 0.91, "optB88-vdW": 0.94, "HSE06-D3(BJ)": 0.72, "ωB97M-V": 0.67, "spread": "0.27 eV (39%)"}, "reaction_energy_with_the_by_product_in_the_gas_eV": {"r²SCAN+rVV10": -0.35, "rev-vdW-DF2": -0.15, "optB88-vdW": -0.44, "HSE06-D3(BJ)": -0.43, "ωB97M-V": -0.48, "spread": "0.33 eV (94%)"}, "desorption_barrier_of_the_by_product_eV": {"r²SCAN+rVV10": 0.86, "rev-vdW-DF2": 0.66, "optB88-vdW": 0.88, "HSE06-D3(BJ)": 0.68, "ωB97M-V": 1.04, "spread": "0.38 eV (44%)"}, "vibrations": "calculated and estimated", "log10_prefactor_per_second_at_250_C": 10.2, "notes_on_the_results": {"doubts": ["Its saddle wasn't followed down to the reactants and the products.", "The search met a form of the layer that lies 0.24 eV below the one that it was given, and its energies count from that."]}}, "log10_rate_of_the_fastest_reaction_per_site_per_second": {"r²SCAN+rVV10": [-5.4, -5.9, -6.2], "rev-vdW-DF2": [-9.8, -9.4, -9.1], "optB88-vdW": [-4.3, -5.0, -5.5], "HSE06-D3(BJ)": [-6.7, -7.0, -7.1], "ωB97M-V": [-3.5, -4.3, -4.9], "spread": [6.3, 5.1, 4.2]}, "other_reactions": [{"equation": "N–H* + Hf(NMe₂)₄ → N–Hf(NMe₂)₃* + HNMe₂", "doubts": ["Some of these results are doubtful; see the notes after them."], "r²SCAN+rVV10": {"reaction_energy_with_the_by_product_in_the_gas_eV": -0.75}, "notes_on_the_results": {"doubts": ["Its saddle wasn't followed down to the reactants and the products.", "The search met a form of the layer that lies 0.24 eV below the one that it was given, and its energies count from that."]}}], "notes_on_the_results": {"doubts": ["The search met a form of the layer that lies 0.24 eV below the one that it was given, and its energies count from that."]}}}, "precursor_on_a_layer_with_one_molecule_missing": {"W(110)": {"note": "These take the layer as given, though r²SCAN+rVV10 doesn't show it to stay at 150 or 250 or 350 °C.", "cell": "1.48 nm², with 121 atoms in the slab and its layer, 2×2 k-points and a cutoff of 540 eV", "doubts": ["Some of these results are doubtful; see the notes after them."], "not_searched": ["No further reaction was searched, since in the learned potential the precursor reacts freely with the face itself."], "whole_molecule": {"held_by": "bonding of its N to the face's W, bonding of its Hf to the face's W and hydrogen bonding of its N to an inhibitor's H", "shortest_distances_Å": {"its Hf to the face's W": 3.13, "its N to the face's W": 2.24}, "height_of_its_Hf_above_the_undisturbed_layer's_highest_heavy_atom_Å": -1.7, "bader_charge_of_the_bound_molecule_e": -0.32, "binding_energy_eV": {"r²SCAN+rVV10": -2.53, "rev-vdW-DF2": -2.02, "optB88-vdW": -2.18, "spread": "0.51 eV (20%)"}, "vibrations": "estimated", "desorption": {"log10_prefactor_per_second_at_250_C": 25.0, "log10_rate_constant_per_second": {"r²SCAN+rVV10": [-4.8, 0.9, 4.7], "rev-vdW-DF2": [1.2, 5.8, 8.8], "optB88-vdW": [-0.7, 4.2, 7.5], "spread": [6.0, 4.9, 4.1]}}}, "fastest_reaction_by_r²SCAN+rVV10_at_250_C": {"equation": "Hf(NMe₂)₄ → C₈H₂₃HfN₄* + H*, by C–H scission", "doubts": ["Some of these results are doubtful; see the notes after them."], "sort": "scission of one of its C–H bonds", "lengths_at_its_top_Å": {"C–H, parting": 1.51}, "barrier_eV": {"r²SCAN+rVV10": 0.58, "rev-vdW-DF2": 0.58, "optB88-vdW": 0.66, "spread": "0.08 eV (14%)"}, "top_eV": {"r²SCAN+rVV10": -1.95, "rev-vdW-DF2": -1.44, "optB88-vdW": -1.52, "spread": "0.51 eV (26%)"}, "reaction_energy_eV": {"r²SCAN+rVV10": -3.34, "rev-vdW-DF2": -2.65, "optB88-vdW": -2.64, "spread": "0.70 eV (21%)"}, "vibrations": "estimated", "log10_prefactor_per_second_at_250_C": 14.0, "notes_on_the_results": {"doubts": ["Its saddle wasn't followed down to the reactants and the products."]}}, "log10_rate_of_the_fastest_reaction_per_site_per_second": {"r²SCAN+rVV10": [4.1, 4.1, 4.0], "rev-vdW-DF2": [4.1, 4.1, 4.0], "optB88-vdW": [4.1, 4.1, 4.0], "spread": [0.0, 0.0, 0.0]}, "notes_on_the_results": {"doubts": ["The search moved inhibitors by up to 1.7 Å across the face, and the energies include that. No barrier to those moves was calculated, so the layer may block more than this shows."]}}, "Si₃N₄": {"note": "These take the layer as given, though r²SCAN+rVV10 doesn't show it to stay at 150 or 250 or 350 °C.", "cell": "1.16 nm², with 142 atoms in the slab and its layer, 1×1 k-points and a cutoff of 540 eV", "not_searched": ["The clean face's reaction Hf(NMe₂)₄ → HfC₈H₂₄N₄*, with new covalent bonds, with further changes of bonds wasn't searched here."], "whole_molecule": {"held_by": "bonding of its Hf to the face's N and hydrogen bonding of its N to the face's H", "shortest_distances_Å": {"its N to the face's H": 2.01, "its Hf to the face's N": 2.45}, "height_of_its_Hf_above_the_undisturbed_layer's_highest_heavy_atom_Å": -4.7, "bader_charge_of_the_bound_molecule_e": -0.02, "binding_energy_eV": {"r²SCAN+rVV10": -1.08, "rev-vdW-DF2": -0.73, "optB88-vdW": -1.21, "HSE06-D3(BJ)": -1.02, "ωB97M-V": -1.31, "spread": "0.58 eV (54%)"}, "vibrations": "estimated", "desorption": {"log10_rate_constant_per_second": {"r²SCAN+rVV10": [12.4, "at once", "at once"], "rev-vdW-DF2": ["at once", "at once", "at once"], "optB88-vdW": [10.8, "at once", "at once"], "HSE06-D3(BJ)": ["at once", "at once", "at once"], "ωB97M-V": [9.6, 12.5, "at once"]}}}, "fastest_reaction_by_r²SCAN+rVV10_at_250_C": {"equation": "N–H* + Hf(NMe₂)₄ → N–Hf(NMe₂)₃* + HNMe₂", "doubts": ["Some of these results are doubtful; see the notes after them."], "sort": "exchange of its NMe₂ with the face's N–H", "lengths_at_its_top_Å": {"N–H, parting": 1.28, "H–N, forming": 1.33, "Hf–N, forming": 2.52}, "barrier_eV": {"r²SCAN+rVV10": 0.32, "rev-vdW-DF2": 0.27, "optB88-vdW": 0.33, "HSE06-D3(BJ)": 0.28, "ωB97M-V": 0.44, "spread": "0.17 eV (53%)"}, "top_eV": {"r²SCAN+rVV10": -0.76, "rev-vdW-DF2": -0.46, "optB88-vdW": -0.88, "HSE06-D3(BJ)": -0.74, "ωB97M-V": -0.87, "spread": "0.42 eV (55%)"}, "reaction_energy_with_the_by_product_in_the_gas_eV": {"r²SCAN+rVV10": -1.1, "rev-vdW-DF2": -0.88, "optB88-vdW": -1.2, "HSE06-D3(BJ)": -1.23, "ωB97M-V": -1.29, "spread": "0.41 eV (37%)"}, "desorption_barrier_of_the_by_product_eV": "The products lie under 0.1 eV higher apart than where the path ended, which may be a strained state.", "vibrations": "calculated and estimated", "log10_prefactor_per_second_at_250_C": 12.4, "notes_on_the_results": {"doubts": ["Other bonds changed too, or an inhibitor was pushed up, and the energies include that."]}}, "log10_rate_of_the_fastest_reaction_per_site_per_second": {"r²SCAN+rVV10": [0.5, -1.1, -2.2], "rev-vdW-DF2": [-3.1, -4.1, -4.7], "optB88-vdW": [2.0, 0.1, -1.2], "HSE06-D3(BJ)": [0.3, -1.3, -2.4], "ωB97M-V": [1.9, 0.0, -1.3], "spread": [5.1, 4.2, 3.5]}, "other_reactions": [{"equation": "[C₉H₂₁NO₃Si]H* + Hf(NMe₂)₄ → [C₉H₂₁NO₃Si]Hf(NMe₂)₃* + HNMe₂, where the inhibitor's group is in square brackets", "r²SCAN+rVV10": {"top_eV": 0.52, "reaction_energy_with_the_by_product_in_the_gas_eV": -0.3}}]}}, "comparison": {"about": "These are calculated steps on ideal slabs, and no forecast of whether or where a film grows, even where the methods agree. A rule that we built on such steps called 22 of 50 published cases of selective deposition rightly (44%), where always saying “no selectivity” gets 25. What follows comes from the same states as the rates above. The precursor's uptake is how often an empty site gains it for at least a second. Where the bound molecule stays that long, every collision is assumed to count, less any that a calculated saddle before that state turns back. Otherwise it's the collisions times the chance of its likeliest reaction that leaves its central atom there. It has a range where a product can fall back or carry that atom off, or where the whole molecule, if it ignored its neighbours, would fill most sites but leaves within a second, as the further step that uses that state up takes a second or no time. Where r²SCAN+rVV10 has a by-product leave within that second, its calculated exit is the further step, and gives no range. By our own criterion the inhibitor stays where a lone molecule takes the layer's form within 100 s at 100 Pa, and then can't return to the gas within a second. A form that loses an H to a metal, or an acidic one to a bare metallic nitride's N or a metal's adsorbed O (whose hop to the metal is assumed), stays instead unless it's over 0.2 eV uphill in free energy, with that H adsorbed or gone as H₂ at 0.1 Pa, and always where we lack the H's energy. The layer is then taken to be complete, unless heat removes one of its molecules, or takes one over the top of a scission on a metal (other than a β hydrogen's), within a second, which may only thin it, and the precursor then has no rate. Nor has it where a form that wouldn't last crosses such a top, or loses one of two fragments other than H, sooner than it returns to the gas. Otherwise, where no form stays the surface is taken to be clean, though a few molecules may still break there, and where only another form does, whose layer wasn't calculated, the precursor has no rate. A layer is full by our own cut-off on what a further molecule gains, and a missing molecule's site is as it was before the inhibitor came. Further bonds, cross-links and reactions of a molecule's leftover ligands are left out, and only a few sorts of loss were searched. A form that has given off a by-product is assumed not to return, though on a hydroxylated oxide it might, by taking a neighbouring OH's proton.", "the_inhibitor's_fate": {"W(110)": {"note": "These leave out a possible way of decomposing, which wasn't searched.", "r²SCAN+rVV10": ["thins or decomposes", "thins or decomposes", "thins or decomposes"], "rev-vdW-DF2": ["thins or decomposes", "thins or decomposes", "thins or decomposes"], "optB88-vdW": ["thins or decomposes", "thins or decomposes", "thins or decomposes"]}, "Si₃N₄": {"r²SCAN+rVV10": ["doesn't stay by the paths that were found", "has no known fate (its layer's energies and a lone molecule's disagree)", "doesn't stay"], "rev-vdW-DF2": ["doesn't stay by the paths that were found", "doesn't stay by the paths that were found", "doesn't stay"], "optB88-vdW": ["has no known fate (its layer's energies and a lone molecule's disagree)", "has no known fate (its layer's energies and a lone molecule's disagree)", "doesn't stay"], "HSE06-D3(BJ)": ["stays", "has no known fate (its layer's energies and a lone molecule's disagree)", "doesn't stay"], "ωB97M-V": ["doesn't stay by the paths that were found", "doesn't stay by the paths that were found", "doesn't stay"]}}, "log10_of_the_precursor's_uptake_on_W(110)_over_that_on_Si₃N₄": {"without the inhibitor": {"r²SCAN+rVV10": [0.8, 2.3, 3.5], "rev-vdW-DF2": [3.5, 4.9, 5.8], "optB88-vdW": [0.3, 1.9, 3.3], "spread": [3.2, 3.0, 2.5]}}, "at_250_C": {"the inhibitor": "By r²SCAN+rVV10, on W(110) the inhibitor thins or decomposes, and on Si₃N₄ it has no known fate (its layer's energies and a lone molecule's disagree). On W(110) heat breaks up a better-held molecule of the layer in very roughly 10^-3 s (C₇H₁₈NO₂Si* → C₃H₈N* + C₄H₁₀O₂Si*, +0.7 eV), though its fragments may rejoin. What that leaves can differ from the calculated gap. On Si₃N₄ the inhibitor would react in about 10^3.4 s, so a longer dose or a slightly lower barrier would leave some of it. By rev-vdW-DF2 and ωB97M-V, on Si₃N₄ it doesn't stay by the paths that were found.", "without the inhibitor": "By r²SCAN+rVV10, on W(110) the precursor binds by 4.0 eV and stays, and is assumed to be taken up at every collision, which is an upper limit, as any barrier on its way in is left out. On Si₃N₄ the precursor is taken up by reacting (N–H* + Hf(NMe₂)₄ → N–Hf(NMe₂)₃* + HNMe₂), at about 10^2 s⁻¹. Its calculated uptake is at least tenfold faster on W(110) by all 3 methods. It's over 1 s⁻¹ on both by r²SCAN+rVV10 and optB88-vdW."}}, "run_times": {"about": "Measured hours of all the calculations that this pair draws on, most of which other records share. A card is a GPU.", "programs": ["dft", "dft", "PET-MAD-S 1.6.0", "simple-dftd3 1.7"], "r²SCAN+rVV10": {"core_hours": 1786.62}, "rev-vdW-DF2": {"core_hours": 162.19}, "optB88-vdW": {"core_hours": 165.23}, "HSE06-D3(BJ)": {"core_hours": 67.74, "card_hours": 0.07}, "ωB97M-V": {"core_hours": 322.81, "card_hours": 0.12}, "searches, and other runs": {"core_hours": 738.01, "card_hours": 0.29}}}